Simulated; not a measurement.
{"formula": "NaNb3O8", "space_group": "Ibam", "property": "surface energy and band edges", "of": {"face": "(1 1 0)", "terminations": ["O, with O at 0.80 Å and 2 O at 1.53 Å beneath it as cut", "2 O, with O at 0.09 Å and Na2Nb2 at 0.97 Å beneath it as cut"]}, "method": {"name": "r²SCAN on a slab, with HSE06 for the band edges that are marked so", "program": "dft", "known_error": "In our tests on ten faces, ionisation energies were on average 0.4 eV off in HSE06 and 0.8 in r²SCAN, and up to 1.1 and 1.7 too low (MgO), and seven faces' affinities 0.3 and 0.4 eV off on average, and up to 0.9 and 1.2; the surface energy is untested."}, "notes": ["The band edges are the crystal's own, and leave out the face's states in the gap, which either side may hold.", "The cut parts a slightly buckled plane of atoms, and a face that ends in the whole plane can have very different values.", "The cut breaks 11.2 Nb–O (1.96 to 2.23 Å) and 8.9 Na–O (2.46 to 2.65 Å) bonds per nm², for the two new faces together.", "The slab's two sides differ, so its energy and stress are their means, and any pair of numbers is in the order of the terminations.", "The slab is bare and stoichiometric. A learned potential (PET-OMat) chose its cut and starting positions, from which r²SCAN relaxed it, with its middle held. A reconstruction may have been missed.", "The remaining notes are on the crystal's structure and ground state.", "A real form can lie above another if it is made at high pressure or temperature. DFT can also misrank two forms, as r²SCAN puts rutile above anatase, and hcp Co above bcc.", "The gap in r²SCAN is typically 20 to 30% too narrow, by our tests."], "structure": {"cell": {"a": 7.35, "b": 10.272, "c": 7.089}, "sites": [["Na", "4a", 0, 0, 0.25], ["Nb", "4b", 0.5, 0, 0.25], ["Nb", "8j", 0.2467, 0.2371, 0], ["O", "8j", 0.0183, 0.1653, 0], ["O", "8j", 0.1038, 0.5789, 0], ["O", "16k", 0.1992, 0.3619, 0.1995]], "relaxed_in": "r²SCAN", "starting_structure": "a measured one from the Crystallography Open Database", "slab": {"atoms": 72, "thickness_A": 17.9, "surface_cell": {"a": 7.09, "b": 7.24, "gamma": 60.7}}}, "values": {"mean_surface_energy_J_per_m2": 1.1, "ionisation_energy_eV": [8.43, 6.63], "electron_affinity_eV": [5.66, 3.85], "ionisation_energy_hse06_eV": [9.19, 7.37], "electron_affinity_hse06_eV": [5.41, 3.58], "filled_surface_states_above_valence_top_eV": 0.44, "mean_tensile_surface_stress_averaged_over_directions_N_per_m": 2.7, "outer_atoms_move_out_from_slab_middle_A": [{"O": 0.02}, {"O": -0.09}]}, "ground_state": {"method": "r²SCAN", "program": "dft", "energy_above_hull_meV_per_atom": 13, "magnetic_order": "none"}, "notes_on_the_results": {"notes": ["The remaining notes are on the crystal's structure and ground state.", "The crystal lies 13 meV per atom above another structure of this formula, one built by analogy with a form of LiNb₃O₈, in space group P2_1/c."]}, "run_times": {"this_property": ["The learned potential PET-OMat, first guess at the structure, which DFT may not use (24 atoms): 14 s on 4 vCPUs (AMD EPYC).", "The learned potential PET-OMat, screening and relaxations of candidate slabs, 3 runs (at most 128 atoms): from 1.9 min (1 face) to 14 min (13 faces) on 16 vCPUs (Intel Xeon), summing to 19 min.", "r²SCAN relaxation in a fixed cell, 8 runs (9 k-points, cell with vacuum): from 13 s (48 atoms, 8 steps) to 92 s (72 atoms, 7 steps) on 16 vCPUs, summing to 5.3 min.", "r²SCAN single point, 10 runs (cell with vacuum): from 12 s to 41 s (both of those: 72 atoms, 9 k-points) on 16 vCPUs, summing to 4.2 min.", "r²SCAN single point, 6 runs: from 23 s (24 atoms, 45 k-points) to 48 s (48 atoms, 4 k-points, cell with vacuum) on 4 vCPUs (Intel Xeon), summing to 3.5 min.", "r²SCAN single point with band energies, 4 runs (9 k-points, cell with vacuum): from 22 s (72 atoms, bands at 20 k-points) to 70 s (72 atoms, bands at 13 k-points) on 16 vCPUs, summing to 3.1 min.", "r²SCAN single point with band energies, 2 runs (24 atoms, bands at 1 k-point): 18 s (45 k-points) and 31 s (3×3×3 k-mesh) on 4 vCPUs (Intel Xeon).", "HSE06 single point with band energies (24 atoms, 45 k-points, bands at 4 k-points): 17 s on 16 vCPUs (AMD EPYC).", "HSE06 single point, 4 runs (4 k-points, cell with vacuum): from 22 s (48 atoms) to 92 s (72 atoms) on 16 vCPUs, summing to 3.9 min.", "Together these used 9.8 vCPU-hours.", "These runs were for 4 cuts of its faces together."]}}